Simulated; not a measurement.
{"formula": "Ba3SrRu2O9", "space_group": "C2/c", "property": "altermagnetism and spin splitting", "method": {"name": "r²SCAN", "program": "dft", "known_error": "Its classing of a given order agreed with a second analysis for all 137 antiferromagnets in our tests, so it is as sure as the calculated order and structure."}, "notes": ["These values belong to the calculated collinear order, which may well not be the real one, and another order would have others.", "The remaining notes are on the crystal's structure and ground state.", "r²SCAN can choose the wrong magnetic order, or give one to a crystal that really has none."], "caution": "The crystal's structure or ground state is in some doubt; see the notes after the results.", "structure": {"cell": {"a": 5.999, "b": 10.322, "c": 15.073, "beta": 92.1}, "sites": [["Ba", "4e", 0, 0.0071, 0.25], ["Ba", "8f", 0.01, 0.3346, 0.6025], ["Sr", "4a", 0, 0, 0], ["Ru", "8f", 0.0224, 0.3333, 0.1608], ["O", "4e", 0, 0.485, 0.25], ["O", "8f", 0.0492, 0.1759, 0.0995], ["O", "8f", 0.1785, 0.4057, 0.4241], ["O", "8f", 0.222, 0.2613, 0.2638], ["O", "8f", 0.2249, 0.0935, 0.8908]], "relaxed_in": "r²SCAN", "starting_structure": "a calculated one from the Materials Project"}, "values": {"is_altermagnet": false, "largest_spin_moment_within_a_sphere_μB": 1.43, "best_other_order_less_best_altermagnet_meV_per_magnetic_atom": -16}, "ground_state": {"method": "r²SCAN", "program": "dft", "energy_above_hull_meV_per_atom": 0, "magnetic_order": "antiferromagnetic"}, "notes_on_the_results": {"notes": ["In the calculated order, spins are opposed in all of the Ru–Ru pairs at 2.71 Å. The real crystal's pattern can be another.", "It isn't an altermagnet, since an inversion takes one spin's atoms to the other's, which makes the two spins' bands the same at every k-point. Of the orders that were searched, the best altermagnet lies 16 meV per Ru higher. That compares the best order of each sort on the structure and k-points of the search's rougher runs, and so leaves out what each gains by relaxing.", "The remaining notes are on the crystal's structure and ground state.", "Without a U, the gap in r²SCAN of a compound with moments on an open d shell can be several times too narrow.", "The ground state leaves out spin–orbit coupling, which is strong on Ru, and can change or remove the moments, and with them the order and any gap."]}}